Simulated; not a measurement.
{"formula": "C7H5ClO3", "space_group": "P2_1/c", "property": "effective masses", "method": {"name": "r²SCAN+rVV10 without spin–orbit coupling or phonons, as the bare bands' conductivity masses, averaged over each edge's carriers at 300 K", "program": "The DFT code and BoltzTraP2 26.3.1"}, "notes": ["A carrier's mass is the harmonic mean over directions.", "The distance to the next band is the least at one k-point, among the states within 0.1 eV of the edge.", "A density-of-states mass gives the effective density of states at 300 K, and can lie under the conductivity mass where a band isn't parabolic.", "Values are capped at 50 mₑ. A heavier mass is only rough, and the interpolation's noise can make it far too light.", "Coordinates of k are in the reciprocal axes of the conventional cell.", "The remaining notes are on the crystal's structure and ground state.", "In a crystal of molecules, the gap in r²SCAN+rVV10 was typically 35 to 45% narrower than by G₀W₀ in our tests."], "structure": {"cell": {"a": 3.639, "b": 14.451, "c": 12.592, "beta": 95.91}, "sites": [["C", "4e", 0.028, 0.2283, 0.0104], ["C", "4e", 0.0543, 0.2, 0.4365], ["C", "4e", 0.0864, 0.7141, 0.1714], ["C", "4e", 0.131, 0.6447, 0.5197], ["C", "4e", 0.2467, 0.7011, 0.7025], ["C", "4e", 0.2349, 0.1133, 0.4679], ["C", "4e", 0.2644, 0.6325, 0.6267], ["H", "4e", 0.0604, 0.0956, 0.2879], ["H", "4e", 0.1366, 0.2388, 0.0928], ["H", "4e", 0.1507, 0.5896, 0.4625], ["H", "4e", 0.3518, 0.69, 0.7851], ["H", "4e", 0.4942, 0.0442, 0.5801], ["O", "4e", 0.0692, 0.6494, 0.2468], ["O", "4e", 0.2679, 0.0497, 0.4022], ["O", "4e", 0.3634, 0.1052, 0.5688], ["Cl", "4e", 0.4559, 0.5268, 0.6663]], "relaxed_in": "r²SCAN+rVV10", "starting_structure": "a measured one from the Crystallography Open Database"}, "values": {"electron_mass_mₑ": 5.9, "electron_masses_by_direction_mₑ": {"at 16° from a": 5.2, "along b": 5.4, "at 16° from the normal to the ab plane": 7.4}, "electron_density_of_states_mass_mₑ": 4.5, "effective_density_of_conduction_states_at_300_K_per_cm3": 2.4e+20, "conduction_bottom_at": "zone-boundary point k = (0.5, 0, 0)", "distance_to_the_next_conduction_band_eV": 0.0, "hole_mass_mₑ": 3.1, "hole_masses_by_direction_mₑ": {"along a": 1.0, "normal to the ab plane": "over 50", "along b": "over 50"}, "hole_density_of_states_mass_mₑ": 8.3, "effective_density_of_valence_states_at_300_K_per_cm3": 6e+20, "valence_top_at": "Γ", "distance_to_the_next_valence_band_eV": 0.0}, "ground_state": {"method": "r²SCAN+rVV10", "program": "dft", "energy_above_hull_meV_per_atom": 192, "magnetic_order": "none"}, "notes_on_the_results": {"notes": ["Holes, whose edge lies at Γ: 1.04 mₑ along a, 160 normal to the ab plane and 200 along b, with a harmonic mean of 3.09. Their density-of-states mass, with all bands and valleys, is 8.32 mₑ. At the edge's own wavevector, the next band lies 0.01 eV lower. Among the states within 0.1 eV of the edge, that vertical distance falls to zero."], "on_the_method": {"known_error": "We have no test on crystals of molecules or on bands as narrow as its electrons' and holes', whose masses depend strongly on the functional, and whose real carriers often hop as small polarons."}}, "run_times": {"this_property": ["r²SCAN+rVV10 single point with band energies, 5 runs (64 atoms, 16 k-points): from 13 s (bands at 34 k-points) to 91 s (bands at 320 k-points) on 16 vCPUs, summing to 3.9 min.", "BoltzTraP2, band interpolation and Boltzmann transport (64 atoms, 8 bands, 364 irreducible k-points): 10 s on 4 vCPUs (AMD EPYC).", "Together these used 63 vCPU-minutes."]}}